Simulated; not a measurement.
{"formula": "TiNi3", "space_group": "P6_3/mmc", "property": "relaxed structure and ground state", "method": {"name": "r²SCAN+D3", "program": "dft", "in_general": "The crystal is relaxed with density functional theory in a plane-wave PAW code, using r²SCAN+D3, with spin. That is r²SCAN, a meta-GGA functional, with the D3(BJ) correction for dispersion forces. DFT starts from a learned potential's guess (PET-MAD or PET-OMat) where that lies near the starting structure, and from the starting structure too where the guess goes far. A few collinear magnetic orders are tried wherever a moment survives, and the relaxation keeps the starting symmetry unless such an order lowers it. All this is at 0 K, for perfectly ordered crystals, without zero-point energy, spin–orbit coupling or a Hubbard U. D3 adds an attraction between pairs of atoms, whose strength goes by their elements and their numbers of neighbours. It is used with Becke–Johnson damping and without its three-body term. D4 has one, but its pair terms differ too, since they depend on charges and have other fitted numbers. In the binding between layers, chains or molecules, that difference outweighed the triples in about half of 38 crystals that we compared. For some elements the pairs' strength can change abruptly with the number of neighbours, which put steps of up to 75 meV per atom in the energies of their measured crystals as we scaled the cells. Such steps turned up with Cr, Mn, Fe, Co, Ni, Ge, Mo, Tc, Ru, Pd, In, Sn, W, Re, Tl and Pb, though seldom with some of them."}, "notes": ["The dispersion term of r²SCAN+D3 can change abruptly with an atom's number of neighbours. As we scaled measured crystals' cells, this put steps of up to 15 meV per atom in the energies of some with Ni. We didn't check this crystal or its elements' references for such a step. One could make its cell and energy wrong."], "values": {"volume_Å3_per_atom": 11.19, "density_g_per_cm3": 8.31, "formation_energy_eV_per_atom": -0.48, "band_gap_eV": 0.0, "magnetic_order": "none"}, "structure": {"cell": {"a": 5.024, "c": 8.191}, "sites": [["Ti", "2a", 0, 0, 0], ["Ti", "2c", "1/3", "2/3", 0.25], ["Ni", "6g", 0.5, 0, 0], ["Ni", "6h", 0.8279, 0.6558, 0.25]], "relaxed_in": "r²SCAN+D3", "starting_structure": "a measured one from the Crystallography Open Database", "before_relaxation": {"space_group": "P6_3/mmc", "cell": {"a": 5.096, "c": 8.304}, "sites": [["Ti", "2a", 0, 0, 0], ["Ti", "2c", "1/3", "2/3", 0.25], ["Ni", "6g", 0.5, 0, 0], ["Ni", "6h", 0.8334, 0.6668, 0.25]]}}, "measured": ["Measured at an unlisted temperature: a = 5.096 Å and c = 8.304 Å (Zeitschrift für Kristallographie 101, 78, 1939; COD 1010452). Cells that old were often given in kX units, and so may be 0.2% too short. The relaxed volume is 4.1% smaller. In the measured cell, the relaxed fractional coordinates put every atom within 0.05 Å of its measured place."], "notes_on_the_results": {"notes": ["Relaxed TiNi₃: space group P6_3/mmc, 16 atoms in the primitive cell, 11.19 Å³ per atom, 8.31 g/cm³", "Neighbours: Ti1 has 12 Ni (6 at 2.51 and 6 at 2.54 Å) [cuboctahedron]. Ti2 has 12 Ni at 2.51 Å [anticuboctahedron]. Ni1 has 8 Ni (4 at 2.50 and 4 at 2.51 Å) and 4 Ti at 2.51 Å [cuboctahedron]. Ni2 has 8 Ni (2 at 2.43, 4 at 2.50 and 2 at 2.59 Å) and 4 Ti (2 at 2.51 and 2 at 2.54 Å) [anticuboctahedron]. The shortest Ti–Ti distance is 3.55 Å.", "Formation energy: −0.480 eV per atom, from ω-Ti (space group P6/mmm; r²SCAN+D3 puts this form 22 meV per atom lower than hcp Ti) and ferromagnetic fcc Ni (space group Fm-3m).", "Magnetism: no moments. No lower state came from starting with parallel spins.", "Band gap (r²SCAN+D3): none, as the valence and conduction bands overlap, by at least 0.59 eV. The density of states at the Fermi level, averaged over about 0.1 eV, is 0.17 per eV per atom."]}, "run_times": {"this_calculation": ["r²SCAN+D3 single point, 5 runs (16 atoms): from 15 s (245 k-points, light settings) to 31 s (600 k-points) on 4 vCPUs (Intel Xeon), summing to 1.9 min.", "r²SCAN+D3 relaxation (16 atoms, 320 k-points, 6 steps): 9 s on 16 vCPUs (AMD EPYC).", "r²SCAN+D3 single point with band energies, 2 runs (16 atoms, 320 k-points): 10 s (bands at 125 k-points) and 33 s (bands at 328 k-points) on 16 vCPUs.", "r²SCAN+D3 single point with band energies, 2 runs (16 atoms, 320 k-points): 16 s (bands at 6 k-points) and 17 s (bands at 30 k-points) on 4 vCPUs (Intel Xeon).", "s-dftd3, D3 dispersion energies at several volumes (16 atoms): 1 s on 4 vCPUs (AMD EPYC).", "Together these used 24 vCPU-minutes."]}}